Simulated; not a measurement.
{"formula": "V4C2SbS", "space_group": "P-6m2", "property": "magnetic ordering temperature, exchange couplings and magnons", "method": {"name": "r²SCAN linear response, with a classical Monte Carlo", "program": "The DFT code and UppASD 6.0.2"}, "notes": ["The spins are turned slightly, with all the electrons free to relax, and the energy is mapped on E = −Σ J e·e over pairs of unit vectors, so a positive J favours parallel spins.", "The Curie–Weiss temperature is much rougher than an ordering temperature, and can have the wrong sign where couplings compete.", "A coupling's neighbours are the number of such pairs that an atom of its first site has, on average.", "An element's sites are numbered as they come in the structure.", "The values leave out spin–orbit coupling.", "The remaining notes are on the crystal's structure and ground state.", "r²SCAN can give a metal moments that are too large, or that the real one lacks, and can choose the wrong order."], "caution": "Some of these results are doubtful; see the notes after them.", "structure": {"cell": {"a": 3.148, "c": 11.583}, "sites": [["V", "2g", 0, 0, 0.3596], ["V", "2h", "1/3", "2/3", 0.1885], ["C", "2i", "2/3", "1/3", 0.2694], ["Sb", "1a", 0, 0, 0], ["S", "1d", "1/3", "2/3", 0.5]], "relaxed_in": "r²SCAN", "starting_structure": "a calculated one from the Open Quantum Materials Database"}, "values": {"neel_temperature_K": 171, "mean_field_temperature_K": 270, "curie_weiss_temperature_K": 78, "model_keeps_the_order": true, "magnon_bandwidth_meV": 355, "fastest_magnon_speed_km_per_s": 57, "slowest_magnon_speed_km_per_s": 31, "mean_spins_with_what_they_induce_μB": {"V1": 0.48, "V2": 0.82}, "chief_couplings": [{"pair": "V1–V2", "distance_Å": 2.69, "neighbours": 3, "spins": "opposed", "J_meV": -8.8}, {"pair": "V1–V2", "distance_Å": 4.14, "neighbours": 3, "spins": "opposed", "J_meV": -3.9}, {"pair": "V1–V2", "distance_Å": 5.2, "neighbours": 6, "spins": "opposed", "J_meV": -0.8}, {"pair": "V1–V1", "distance_Å": 3.15, "neighbours": 6, "spins": "parallel", "J_meV": -3.3}, {"pair": "V1–V1", "distance_Å": 3.25, "neighbours": 1, "spins": "opposed", "J_meV": -1.1}, {"pair": "V2–V2", "distance_Å": 3.15, "neighbours": 6, "spins": "parallel", "J_meV": 3.4}, {"pair": "V2–V2", "distance_Å": 4.37, "neighbours": 1, "spins": "parallel", "J_meV": 37.5}, {"pair": "V2–V2", "distance_Å": 7.22, "neighbours": 1, "spins": "opposed", "J_meV": 2.7}]}, "ground_state": {"method": "r²SCAN", "program": "dft", "energy_above_hull_meV_per_atom": 126, "magnetic_order": "antiferromagnetic", "kind_of_order_is_decided_in_this_method": false}, "notes_on_the_results": {"notes": ["In this calculation it is a metal.", "All of one atom's couplings add up to: V1 +30.3, V2 +91.1 meV. In such a sum each counts as positive where it favours this order. The model fades them out between 12 and 24 Å, and each sum is of the faded ones, though the chief couplings are given whole. In the model, parallel spins lie 28 meV per spin above this order, with the structure held.", "In the model this order is stable against every small turn, so no spiral, canting or other order lies lower.", "Moments this small change their size as they turn, which the model leaves out, so the temperatures may be wrong by a factor of two or more. Couplings that oppose this order cancel 44% of those that favour it. The Monte Carlo's figure is sensitive to errors in that share.", "The magnons are from linear spin-wave theory without anisotropy. The higher magnons would be broadened by the electrons' spin flips. The model holds these small moments at a fixed size, so its magnons may be far off.", "The response is on a k-mesh of 768 points, with a smearing of 0.1 eV.", "A metal's distant couplings converge slowly. In our test on 142 metals of up to 16 atoms, by the force theorem, a k-mesh 1.5 times as fine, with the couplings faded out by 36 Å, changed the mean-field temperature by a median 1%. It changed those stiffnesses and magnon speeds that we would give as values by a median 3%, and one in ten by over 14%, and it reversed the order's stability against small turns in 9 of the metals.", "The remaining notes are on the crystal's structure and ground state.", "The magnetic order is undecided, since the lowest states are too close to rank with confidence."]}, "run_times": {"this_property": ["r²SCAN single point (16 atoms, 162 k-points, spin-polarised, light settings): 16 s on 4 vCPUs (AMD EPYC).", "r²SCAN single point with exchange couplings (16 atoms, 768 k-points, spin-polarised): 26 min on 16 vCPUs (Intel Xeon).", "UppASD, classical Heisenberg Monte Carlo temperature scan with the model's ground state and spin waves (8 spins and 9,272 couplings per cell, supercells of some thousands of spins): 13 min on 4 vCPUs (AMD EPYC).", "Together these used 7.8 vCPU-hours."]}}